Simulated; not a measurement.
{"formula": "Fe3O4", "space_group": "Imma", "property": "shifts of the vibrations at Γ with pressure", "method": {"name": "harmonic modes at Γ, from force constants by displacements in r²SCAN+U, in cells with 2% less and more volume, with the shape and atoms relaxed, in the same magnetic order", "program": "The DFT code, with our own scripts for the modes and their slopes", "known_error": "We haven't tested a magnet's slopes against measurement, but in 14 insulators without moments, half of 62 measured slopes, all under 10 cm⁻¹ per GPa, were met within 0.4."}, "notes": ["A Grüneisen parameter is −d ln ν/d ln V, and a slope is that times the frequency over the bulk modulus, both at zero pressure and 0 K.", "A line whose frequency is imaginary or zero is given no shift.", "In our tests, two codes' Grüneisen parameters differed by up to 0.15 for lines above 170 cm⁻¹, and mostly by up to 0.4 for those from 90 to 150, and none under 90 was compared. For a line near 90 cm⁻¹ that pressure softens fast, they were −5.9 and −4.4.", "Polar modes are taken at their transverse frequencies.", "A negative frequency is an imaginary one.", "Wavevectors q are in the reciprocal axes of the conventional cell.", "The remaining notes are on the crystal's structure and ground state.", "In our tests on oxides, the gap in r²SCAN with a U missed measured ones by 0.5 eV on average, and was about as often too wide as too narrow.", "r²SCAN+U can choose the wrong magnetic order, or give one to a crystal that really has none."], "structure": {"cell": {"a": 5.914, "b": 5.979, "c": 8.506}, "sites": [["Fe", "4a", 0, 0, 0], ["Fe", "4c", 0.25, 0.25, 0.25], ["Fe", "4e", 0, 0.25, 0.6309], ["O", "8h", 0, 0.0041, 0.2382], ["O", "8i", 0.2358, 0.25, 0.9982]], "relaxed_in": "r²SCAN+U (U = 2.5 eV on Fe)", "starting_structure": "a calculated one from the Materials Project"}, "values": {"highest_mode_slope_cm-1_per_GPa": null, "highest_mode_gruneisen_parameter": null, "least_gruneisen_parameter_of_modes_from_50_cm-1": null, "modes": [{"frequency_cm-1": -292, "symmetry": "B1g", "allowed_in": "Raman", "gruneisen_parameter": null, "slope_cm-1_per_GPa": null, "kinetic_energy_and_motion": "O 100%"}, {"frequency_cm-1": -219, "symmetry": "B3g", "allowed_in": "Raman", "gruneisen_parameter": null, "slope_cm-1_per_GPa": null, "kinetic_energy_and_motion": "O 100%; stretches Fe–O"}, {"frequency_cm-1": 140, "symmetry": "B2u", "allowed_in": "infrared", "gruneisen_parameter": null, "slope_cm-1_per_GPa": null, "kinetic_energy_and_motion": "Fe 92%"}, {"frequency_cm-1": 141, "symmetry": "Au", "allowed_in": "neither Raman nor infrared", "gruneisen_parameter": null, "slope_cm-1_per_GPa": null, "kinetic_energy_and_motion": "Fe 92%"}, {"frequency_cm-1": 144, "symmetry": "B3u", "allowed_in": "infrared", "gruneisen_parameter": null, "slope_cm-1_per_GPa": null, "kinetic_energy_and_motion": "Fe 91%"}, {"frequency_cm-1": 159, "symmetry": "B2u", "allowed_in": "infrared", "gruneisen_parameter": null, "slope_cm-1_per_GPa": null, "kinetic_energy_and_motion": "Fe 91%"}, {"frequency_cm-1": 170, "symmetry": "B3u", "allowed_in": "infrared", "gruneisen_parameter": null, "slope_cm-1_per_GPa": null, "kinetic_energy_and_motion": "Fe 85%"}, {"frequency_cm-1": 194, "symmetry": "B1u", "allowed_in": "infrared", "gruneisen_parameter": null, "slope_cm-1_per_GPa": null, "kinetic_energy_and_motion": "Fe 88%"}, {"frequency_cm-1": 211, "symmetry": "B2g", "allowed_in": "Raman", "gruneisen_parameter": null, "slope_cm-1_per_GPa": null, "kinetic_energy_and_motion": "Fe 78%, O 22%"}, {"frequency_cm-1": 212, "symmetry": "Au", "allowed_in": "neither Raman nor infrared", "gruneisen_parameter": null, "slope_cm-1_per_GPa": null, "kinetic_energy_and_motion": "Fe 97%"}, {"frequency_cm-1": 213, "symmetry": "Ag", "allowed_in": "Raman", "gruneisen_parameter": null, "slope_cm-1_per_GPa": null, "kinetic_energy_and_motion": "Fe 77%, O 23%"}, {"frequency_cm-1": 217, "symmetry": "B3g", "allowed_in": "Raman", "gruneisen_parameter": null, "slope_cm-1_per_GPa": null, "kinetic_energy_and_motion": "Fe 81%, O 19%"}, {"frequency_cm-1": 217, "symmetry": "B1u", "allowed_in": "infrared", "gruneisen_parameter": null, "slope_cm-1_per_GPa": null, "kinetic_energy_and_motion": "Fe 99%"}, {"frequency_cm-1": 297, "symmetry": "B2g", "allowed_in": "Raman", "gruneisen_parameter": null, "slope_cm-1_per_GPa": null, "kinetic_energy_and_motion": "O 100%"}, {"frequency_cm-1": 306, "symmetry": "B2u", "allowed_in": "infrared", "gruneisen_parameter": null, "slope_cm-1_per_GPa": null, "kinetic_energy_and_motion": "O 75%, Fe 25%; stretches Fe–O"}, {"frequency_cm-1": 313, "symmetry": "B1g", "allowed_in": "Raman", "gruneisen_parameter": null, "slope_cm-1_per_GPa": null, "kinetic_energy_and_motion": "O 100%"}, {"frequency_cm-1": 323, "symmetry": "B3u", "allowed_in": "infrared", "gruneisen_parameter": null, "slope_cm-1_per_GPa": null, "kinetic_energy_and_motion": "O 61%, Fe 39%; stretches Fe–O"}, {"frequency_cm-1": 326, "symmetry": "Ag", "allowed_in": "Raman", "gruneisen_parameter": null, "slope_cm-1_per_GPa": null, "kinetic_energy_and_motion": "O 99%"}, {"frequency_cm-1": 337, "symmetry": "B1u", "allowed_in": "infrared", "gruneisen_parameter": null, "slope_cm-1_per_GPa": null, "kinetic_energy_and_motion": "Fe 87%"}, {"frequency_cm-1": 345, "symmetry": "B1u", "allowed_in": "infrared", "gruneisen_parameter": null, "slope_cm-1_per_GPa": null, "kinetic_energy_and_motion": "Fe 63%, O 37%"}, {"frequency_cm-1": 346, "symmetry": "B3u", "allowed_in": "infrared", "gruneisen_parameter": null, "slope_cm-1_per_GPa": null, "kinetic_energy_and_motion": "Fe 67%, O 33%"}, {"frequency_cm-1": 351, "symmetry": "B2u", "allowed_in": "infrared", "gruneisen_parameter": null, "slope_cm-1_per_GPa": null, "kinetic_energy_and_motion": "Fe 91%"}, {"frequency_cm-1": 359, "symmetry": "Au", "allowed_in": "neither Raman nor infrared", "gruneisen_parameter": null, "slope_cm-1_per_GPa": null, "kinetic_energy_and_motion": "O 90%; stretches Fe–O"}, {"frequency_cm-1": 368, "symmetry": "B1u", "allowed_in": "infrared", "gruneisen_parameter": null, "slope_cm-1_per_GPa": null, "kinetic_energy_and_motion": "Fe 74%, O 26%"}, {"frequency_cm-1": 370, "symmetry": "B3u", "allowed_in": "infrared", "gruneisen_parameter": null, "slope_cm-1_per_GPa": null, "kinetic_energy_and_motion": "O 70%, Fe 30%"}, {"frequency_cm-1": 385, "symmetry": "B2u", "allowed_in": "infrared", "gruneisen_parameter": null, "slope_cm-1_per_GPa": null, "kinetic_energy_and_motion": "O 86%; stretches Fe–O"}, {"frequency_cm-1": 419, "symmetry": "B3g", "allowed_in": "Raman", "gruneisen_parameter": null, "slope_cm-1_per_GPa": null, "kinetic_energy_and_motion": "O 82%, Fe 18%; stretches Fe–O"}, {"frequency_cm-1": 452, "symmetry": "B2g", "allowed_in": "Raman", "gruneisen_parameter": null, "slope_cm-1_per_GPa": null, "kinetic_energy_and_motion": "O 88%"}, {"frequency_cm-1": 455, "symmetry": "Ag", "allowed_in": "Raman", "gruneisen_parameter": null, "slope_cm-1_per_GPa": null, "kinetic_energy_and_motion": "O 89%"}, {"frequency_cm-1": 463, "symmetry": "B1u", "allowed_in": "infrared", "gruneisen_parameter": null, "slope_cm-1_per_GPa": null, "kinetic_energy_and_motion": "O 99%"}, {"frequency_cm-1": 463, "symmetry": "Au", "allowed_in": "neither Raman nor infrared", "gruneisen_parameter": null, "slope_cm-1_per_GPa": null, "kinetic_energy_and_motion": "O 98%"}, {"frequency_cm-1": 524, "symmetry": "B3g", "allowed_in": "Raman", "gruneisen_parameter": null, "slope_cm-1_per_GPa": null, "kinetic_energy_and_motion": "O 100%"}, {"frequency_cm-1": 524, "symmetry": "B3u", "allowed_in": "infrared", "gruneisen_parameter": null, "slope_cm-1_per_GPa": null, "kinetic_energy_and_motion": "O 84%, Fe 16%; stretches Fe–O"}, {"frequency_cm-1": 544, "symmetry": "B2g", "allowed_in": "Raman", "gruneisen_parameter": null, "slope_cm-1_per_GPa": null, "kinetic_energy_and_motion": "O 90%; stretches Fe–O"}, {"frequency_cm-1": 557, "symmetry": "B1u", "allowed_in": "infrared", "gruneisen_parameter": null, "slope_cm-1_per_GPa": null, "kinetic_energy_and_motion": "O 87%; stretches Fe–O"}, {"frequency_cm-1": 567, "symmetry": "B2u", "allowed_in": "infrared", "gruneisen_parameter": null, "slope_cm-1_per_GPa": null, "kinetic_energy_and_motion": "O 85%, Fe 15%; stretches Fe–O"}, {"frequency_cm-1": 571, "symmetry": "Ag", "allowed_in": "Raman", "gruneisen_parameter": null, "slope_cm-1_per_GPa": null, "kinetic_energy_and_motion": "O 90%; stretches Fe–O"}, {"frequency_cm-1": 666, "symmetry": "B1u", "allowed_in": "infrared", "gruneisen_parameter": null, "slope_cm-1_per_GPa": null, "kinetic_energy_and_motion": "O 97%; stretches Fe–O"}, {"frequency_cm-1": 680, "symmetry": "Ag", "allowed_in": "Raman", "gruneisen_parameter": null, "slope_cm-1_per_GPa": null, "kinetic_energy_and_motion": "O 100%; stretches Fe–O"}], "bulk_modulus_GPa": 190, "percent_change_of_axes_for_1_percent_of_volume": {"a": 0.33, "b": 0.33, "c": 0.34}}, "measured": ["The measured highest Raman-active phonon that isn't an LO mode is 670 cm⁻¹, at 150 K, by Raman scattering, on a single crystal, for the crystal whose published structure has space group Fd-3m (Gasparov et al., arXiv:0907.1424, 2009).", "A measured frequency includes anharmonicity, which a harmonic one leaves out, and a mode that the measurement doesn't see can lie higher.", "Measured on Fe3O4 (magnetite, Fd-3m): bulk modulus 184 GPa (isothermal, third-order Birch-Murnaghan, K' = 4.5, multi-anvil powder XRD).", "Measured on Fe3O4 (magnetite, Fd-3m): bulk modulus 180 GPa (single crystal, isothermal, K' = 5.1, single-crystal XRD).", "Measured on Fe3O4 (magnetite, Fd-3m): bulk modulus 183 GPa (static compression)."], "ground_state": {"method": "r²SCAN+U", "program": "dft", "energy_above_hull_meV_per_atom": 0, "magnetic_order": "ferrimagnetic"}, "notes_on_the_results": {"notes": ["An imaginary frequency means that in r²SCAN+U the crystal would distort along that vibration. Moving the atoms along the vibration at 292i cm⁻¹ would lower the space group to C2/c.", "No shift counts as a value, since the structure is unstable as calculated.", "Its harmonic spectrum, by frozen waves, has a mode of 1029i cm⁻¹ at the zone-boundary point q = (0, 0, 1), so the crystal may distort at 0 K, and all of this is for the undistorted structure. With a Hubbard U, so large an imaginary mode probably means that the electrons' calculated state is itself unstable, or nearly so, to an order of charges or orbitals that its cell or symmetry leaves out. It then doesn't show that the real crystal distorts. The numbers here are for that same state, and may be far off."]}, "run_times": {"this_property": ["r²SCAN+U relaxation in a fixed cell, 6 runs (14 atoms, 245 k-points, spin-polarised): from 12 s (1 step) to 3.4 min (6 steps) on 16 vCPUs, summing to 5.4 min.", "r²SCAN+U finite-difference Γ-point phonons with their ground state, 3 runs (14 atoms, 245 k-points, spin-polarised): 14 to 16 min each on 16 vCPUs (AMD EPYC), summing to 45 min.", "Together these used 13 vCPU-hours."]}}